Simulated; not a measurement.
{"formula": "Ag2BiSbS4", "space_group": "Imma", "property": "electric field gradients and quadrupole couplings", "method": {"name": "r²SCAN", "program": "dft", "known_error": "In our tests on 74 crystals, 83 quadrupole couplings of various elements lay typically 10% from the measured ones, and within 25% four times in five, though small ones can be far off."}, "notes": ["The gradients are for atoms at rest. Vzz is the tensor's principal value of largest size. A coupling is the size of eQVzz/h, for the isotope's tabulated quadrupole moment Q (Stone, IAEA, INDC(NDS)-0833, 2021, and for Bi arXiv:2503.19488). A site's number counts its element's sites in the structure's order. The gradients are calculated with harder PAW data than usual, which can change the gradients at elements other than Bi by about a tenth.", "Spin–orbit coupling is left out, which can move the gradients at and beside Bi and Sb. In our tests it moved some heavy elements' by next to nothing, and Bi's in Bi₂Se₃ by over half.", "The remaining notes are on the crystal's structure and ground state.", "r²SCAN puts Cu's and Ag's filled d levels too high, so such a compound's gap is typically 0.6 to 1.1 eV too narrow, and can close.", "With spin–orbit coupling a gap in r²SCAN is usually too narrow, so it needn't be nearer the real one than the gap without."], "structure": {"cell": {"a": 7.874, "b": 7.937, "c": 11.179}, "sites": [["Ag", "4a", 0, 0, 0], ["Ag", "4c", 0.25, 0.25, 0.25], ["Bi", "4b", 0, 0, 0.5], ["Sb", "4d", 0.25, 0.25, 0.75], ["S", "8h", 0, 0.002, 0.7528], ["S", "8i", 0.2445, 0.25, 0.999]], "relaxed_in": "r²SCAN", "starting_structure": "a calculated one from the Alexandria database"}, "values": {"sites": {"Ag1": {"Vzz_1e21_V_per_m2": -0.35, "asymmetry": 0.44}, "Ag2": {"Vzz_1e21_V_per_m2": 0.36, "asymmetry": 0.2}, "Bi": {"Vzz_1e21_V_per_m2": -3.66, "asymmetry": 0.27, "Vzz_axis": "at 54° to its shortest bond (to S)", "isotope": "209Bi", "quadrupole_coupling_size_MHz": 37.3, "highest_NQR_line_MHz": 6.19}, "Sb": {"Vzz_1e21_V_per_m2": -1.26, "asymmetry": 0.32, "isotope": "121Sb", "quadrupole_coupling_size_MHz": 16.5, "highest_NQR_line_MHz": 4.87}, "S1": {"Vzz_1e21_V_per_m2": -1.3, "asymmetry": 0.63, "isotope": "33S", "quadrupole_coupling_size_MHz": 2.19, "highest_NQR_line_MHz": 1.16}, "S2": {"Vzz_1e21_V_per_m2": 1.35, "asymmetry": 0.36, "isotope": "33S", "quadrupole_coupling_size_MHz": 2.26, "highest_NQR_line_MHz": 1.15}}}, "ground_state": {"method": "r²SCAN", "program": "dft", "energy_above_hull_meV_per_atom": 46, "magnetic_order": "none"}, "notes_on_the_results": {"notes": ["By Löwdin's projections, Bi's p orbital along the axis of Vzz holds 0.74 electrons, and the two across it 0.73 each on average. These counts move charge from anions to cations, so they compare only between sites with like neighbours, and to about 0.03 electron. In our tests an imbalance of under 0.2 electron followed the gradient poorly."]}, "run_times": {"this_property": ["r²SCAN single point with electric field gradients (16 atoms, 5×5×5 k-mesh, 800 eV cutoff): 65 s on 4 vCPUs (AMD EPYC).", "r²SCAN single point (16 atoms, 5×5×5 k-mesh): 36 s on 4 vCPUs (AMD EPYC).", "Together these used 6.7 vCPU-minutes."]}}